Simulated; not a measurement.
{"stack_from_the_bottom_up": "Mo(110) | 9 atomic planes of O-terminated monoclinic MoO2(010) | Ru(0001)", "subject": "The electrical resistance and the adhesion of a thin crystalline layer between two conductors, as at the floor of a via in a chip's wiring.", "series": ["Mo(110) | 9 atomic planes of O-terminated monoclinic MoO2(010) | another conductor (what changes is that conductor, and with it the match of the lattices)", "Liners between Mo(110) and Ru(0001) (what changes is the liner, which is one sheet, a film of about 1 nm, or a few such films)"], "method": {"structure": "Plane-wave PAW r²SCAN in our DFT code, at 0 K, with a smooth cutoff centred on 540 eV and no spin–orbit coupling. The slab has 358 atoms and 166 Å², with vacuum beyond it and a dipole correction. Its crystals share one plane lattice, at which each bulk was relaxed along the normal. Each lead's outer planes keep that bulk's spacing, and the upper ones move as one block. The rest was relaxed with 6 k-points in the plane and 0.2 eV of Gaussian smearing, with spin. The candidate forms were ranked without spin, and only the lowest few were tried with it.", "search": "The learned potentials PET-MAD-XS and PET-MAD proposed forms, in 900 relaxations and short anneals. Those varied each crystal's translation and twin, and the number of each lead's atoms at its face (by whole formula units), which come from or go to its bulk. The first, independent searches ended 0.00 and 0.03 J/m² over PET-MAD's lowest, and others went on from their forms, so a lower one may well exist. r²SCAN relaxed 6 forms, and the lowest that kept both leads' crystals whole is given. The faces, their terminations and orientation, and the repeat were chosen, and not searched. The interfaces were kept sharp, so mixing and reaction weren't tried.", "resistance": "Landauer transmission at zero bias between two semi-infinite perfect crystals, from plane-wave PAW DFT in our DFT code, in r²SCAN, PBEsol and LDA, all on one structure. The junction's potential comes from a slab of 635 atoms, with about 15 Å or more of each crystal, k-points that span 28 Å or more, a Gaussian smearing of 0.1 eV and no search for lower electronic states. Each crystal's potential comes from a bulk run of its own. The plane waves fade out smoothly around 540 eV in r²SCAN, 510 eV in PBEsol and 540 eV in LDA. The conductance per area, G, is averaged over the electrons' energies at 300 K, with the atoms at rest, and is summed over 42 inequivalent k-points in r²SCAN, on a fixed mesh of 10×8. With G₁ and G₂ the perfect crystals' ballistic conductances, the specific resistance is 1/G − (1/G₁ + 1/G₂)/2, a formula that takes the arriving electrons' directions to be randomised. G is both spins' sum, as if they mixed freely in the crystals. 1 fΩ m² is 10⁻¹⁵ Ω m².", "adhesion": "The work of adhesion parts two materials. A bare lead is left with a perfect, pure face, for which any atoms come from or go to its bulk, and a film stays on its other side. Each half keeps the stack's plane lattice, and was shaken and relaxed by r²SCAN, with no search for reconstructions. The energies are single points with 12 k-points and 0.15 eV of smearing, extrapolated to none, each with a search for lower electronic states, which tries other magnetic orders in r²SCAN only. PBEsol and RPBE use r²SCAN's structures, scaled evenly to their own mean volume of the two leads."}, "checks_and_errors": {"resistance": "This method missed its lab check. On sharp joins of 27 pairs of elemental metals, the main method differed from the resistances measured in cold, mostly sputtered multilayers by a factor of 1.8 on average, with 16 too high, and several off by over threefold. A magnet counted by a quarter of the sum of its two spins' resistances. Without the 4 pairs that mix most in those samples the mean factor was 1.6. Where two pairs' measurements differ by over 75%, it ordered them rightly 83% of the time. Through a layer of h-BN it was many orders of magnitude under the one measurement, whose transferred sheet may not have been in clean contact. We found no usable measurement for a conducting liner, a residue or a compound's join. As a second code, SIESTA with TBtrans repeated 88 of our smaller junctions in PBEsol, on the same structures and by the same formula. Of those, 53 had a liner or residue, and 81 were drawn at random. It gave no result on 2 more. It hadn't finished 2 more. Our DFT code's whole resistance differed from SIESTA's by a median 1.9%, and by at most 17%.", "adhesion": "Works of adhesion missed our lab check, on 12 similar pairs, nearly all with Cu. Clean cells at 0 K differed from the measurements, most of which were made hot, by 99% of their size on average (10 too high).", "our_tests_of_these_stacks": "In 12 stacks, longer leads with refined k-points moved the resistance by under 4%, but by 9% through graphene. In eight, denser k-points moved the work by under 1%. Relaxing 4 Å more of each lead moved the work by up to 3%, and the resistance by up to 4% in six joins and by 5, 9 and 21% through three crystalline films. In 11 such stacks drawn at random, a search of twice the effort from another seed found a form over 0.01 J/m² lower once, by 0.08 J/m². The match matters more: Mo(001) | TiN(001) | Mo(001) had about three times the resistance and twice the adhesion with Mo[100] along TiN[110], atom for atom, as with their cube axes aligned, at 8:9 cells.", "limits": "The film has no vacancies or grain boundaries, and its atoms are at rest, so it lacks a real film's own resistivity, and its resistance needn't rise with its thickness. A real liner is often amorphous, off its formula or oxidised. A small repeat has no widely spaced misfit dislocations, and fixes the crystals' orientation and strain."}, "layers_in_r²SCAN": {"lower Mo": {"crystal": "bcc", "surface_cells": 23, "principal_strains_in_the_plane_percent": [2.4, 0.5], "strain_along_the_normal_percent": -1.2}, "MoO2": {"crystal": "monoclinic, with paired Mo atoms", "axes_of_its_indices_A": [5.6, 4.9, 5.6], "surface_cells": 6, "principal_strains_in_the_plane_percent": [4.0, -1.2], "height_from_its_lowest_atom_to_its_highest_A": 6.85, "mean_and_largest_distance_of_an_atom_from_its_crystal's_site_A": [0.41, 2.89], "least_angle_between_its_closest_rows_of_metal_atoms_and_those_of_the_crystal_below_deg": 5}, "upper Ru": {"crystal": "hcp", "surface_cells": 27, "principal_strains_in_the_plane_percent": [-0.1, -2.6], "strain_along_the_normal_percent": 0.8, "least_angle_between_its_closest_rows_of_metal_atoms_and_those_of_the_crystal_below_deg": 24}, "atoms_added_to_the_lower_and_the_upper_lead's_perfect_face": [0, 0]}, "resistance": {"by_method": {"r²SCAN": {"specific_resistance_fOhm_m2": 4.18, "conductance_per_fOhm_m2": 0.2033, "perfect_crystal's_ballistic_conductance_per_fOhm_m2": {"lower Mo": 1.13, "upper Ru": 1.71}, "percent_of_channels_reflected": {"lower Mo": 82.0, "upper Ru": 88.1}, "percent_that_must_reflect_for_want_of_a_channel_at_the_same_wavevector_of_this_cell": {"lower Mo": 0.0, "upper Ru": 34.0}, "specific_resistance_by_spin_fOhm_m2": {"up": 8.5, "down": 8.24}, "change_in_the_resistance_on_every_other_k_point_percent": -0.6}, "PBEsol": {"specific_resistance_fOhm_m2": 3.37, "conductance_per_fOhm_m2": 0.2445, "perfect_crystal's_ballistic_conductance_per_fOhm_m2": {"lower Mo": 1.17, "upper Ru": 1.7}, "percent_of_channels_reflected": {"lower Mo": 79.1, "upper Ru": 85.6}, "percent_that_must_reflect_for_want_of_a_channel_at_the_same_wavevector_of_this_cell": {"lower Mo": 0.0, "upper Ru": 31.0}, "specific_resistance_by_spin_fOhm_m2": {"up": 6.73, "down": 6.73}, "change_in_the_resistance_on_every_other_k_point_percent": -0.1}, "LDA": {"specific_resistance_fOhm_m2": 3.33, "conductance_per_fOhm_m2": 0.2471, "perfect_crystal's_ballistic_conductance_per_fOhm_m2": {"lower Mo": 1.18, "upper Ru": 1.7}, "percent_of_channels_reflected": {"lower Mo": 79.1, "upper Ru": 85.5}, "percent_that_must_reflect_for_want_of_a_channel_at_the_same_wavevector_of_this_cell": {"lower Mo": 0.0, "upper Ru": 31.0}, "specific_resistance_by_spin_fOhm_m2": {"up": 6.66, "down": 6.66}, "change_in_the_resistance_on_every_other_k_point_percent": -0.1}}, "range_across_methods_as_percent_of_their_mean": 23.6, "what_it_adds_to_a_via_of_10_by_10_nm_in_r²SCAN_ohm": 41.8, "spin": "r²SCAN's resistance is with spin, and with moments of up to 1.1 μB at or near the film. Without spin the same structure has 3.67 fΩ m² (12% less), though that slab has about 15 Å of each crystal, k-points that span 38 Å and a Gaussian smearing of 0.1 eV. PBEsol and LDA lost those moments, which may be an artefact of r²SCAN, so the value without spin is the one to compare across methods.", "r²SCAN_without_spin": {"specific_resistance_fOhm_m2": 3.67, "conductance_per_fOhm_m2": 0.2271, "perfect_crystal's_ballistic_conductance_per_fOhm_m2": {"lower Mo": 1.13, "upper Ru": 1.71}, "percent_of_channels_reflected": {"lower Mo": 79.9, "upper Ru": 86.7}, "percent_that_must_reflect_for_want_of_a_channel_at_the_same_wavevector_of_this_cell": {"lower Mo": 0.0, "upper Ru": 34.0}, "change_in_the_resistance_on_every_other_k_point_percent": -0.5}}, "adhesion": {"lower Mo | MoO2": {"work_of_adhesion_J_m2": {"r²SCAN": 2.58, "PBEsol": 2.76, "RPBE": 1.74}, "work_functions_of_the_parted_faces_in_r²SCAN_eV": {"lower half": 4.47, "upper half": 5.24}}, "MoO2 | upper Ru": {"work_of_adhesion_J_m2": {"r²SCAN": 1.48, "PBEsol": 1.72, "RPBE": 0.69}, "work_functions_of_the_parted_faces_in_r²SCAN_eV": {"lower half": 5.27, "upper half": 5.02}}}, "other_low_forms": [{"r²SCAN_energy_over_the_given_form_J_m2": 0.009, "r²SCAN_specific_resistance_fOhm_m2": 4.08, "doubts": ["Some of these results are doubtful; see the notes after them."], "notes_on_the_results": {"doubts": ["The first transmission failed in r²SCAN, and was run again with other settings. In r²SCAN the slab has about 15 Å of each crystal, k-points that span 28 Å and a Gaussian smearing of 0.1 eV. In Cu | TaN | Co | Cu, k-points that span 28 Å in place of 38 changed PBEsol's resistance by under 0.4%."]}}], "bonds_and_charges_in_r²SCAN": {"lower Mo | MoO2": {"spacing_of_the_two_first_layers_A": 1.51, "their_ranges_of_heights_A": [0.32, 0.77], "pairs_of_the_two_materials": {"Mo-O": {"shortest_A": 1.99, "within_2.53_A": {"per_nm2": 16.2, "mean_A": 2.11}}, "Mo-Mo": {"shortest_A": 2.56, "within_3.48_A": {"per_nm2": 20.4, "mean_A": 2.96}}}, "atoms_at_the_interface": {"lower Mo": {"Mo": {"atoms": 23, "mean_bader_charge_e": 0.3, "mean_hirshfeld_moment_muB": -0.01}}, "MoO2": {"O": {"atoms": 12, "mean_bader_charge_e": -1.17, "mean_hirshfeld_moment_muB": 0.0}}}}, "MoO2 | upper Ru": {"spacing_of_the_two_first_layers_A": 1.79, "their_ranges_of_heights_A": [0.35, 0.37], "pairs_of_the_two_materials": {"O-Ru": {"shortest_A": 1.98, "within_2.53_A": {"per_nm2": 10.8, "mean_A": 2.1}}, "Mo-Ru": {"shortest_A": 2.4, "within_3.48_A": {"per_nm2": 22.3, "mean_A": 2.93}}}, "atoms_at_the_interface": {"MoO2": {"O": {"atoms": 12, "mean_bader_charge_e": -1.04, "mean_hirshfeld_moment_muB": 0.0}}, "upper Ru": {"Ru": {"atoms": 27, "mean_bader_charge_e": 0.08, "mean_hirshfeld_moment_muB": 0.0}}}}, "the leads' deeper relaxed planes": {"lower Mo": {"Mo": {"atoms": 46, "mean_bader_charge_e": 0.02, "mean_hirshfeld_moment_muB": 0.0}}, "upper Ru": {"Ru": {"atoms": 54, "mean_bader_charge_e": 0.01, "mean_hirshfeld_moment_muB": 0.0}}}, "net_bader_charge_e_per_nm2": {"lower Mo": 4.6, "MoO2": -6.2, "upper Ru": 1.6}}, "notes": ["The MoO2 is partly rebuilt, with its atoms 0.4 Å from its crystal's sites on average, and up to 2.9 Å.", "In PBEsol and LDA: some or all of the moments that the run started with faded.", "In LDA: a crystal's potential in the slab strays from its bulk's by over 0.15 eV somewhere, so the slab may be too short.", "The first transmission failed in r²SCAN, PBEsol and LDA, and was run again with other settings. In r²SCAN and PBEsol the slab has about 15 Å of each crystal, k-points that span 28 Å and a Gaussian smearing of 0.1 eV. In LDA the slab has about 11 Å of each crystal, k-points that span 28 Å and a Gaussian smearing of 0.1 eV. In Cu | TaN | Co | Cu, k-points that span 28 Å in place of 38 changed PBEsol's resistance by under 0.4%. In eight stacks of a liner between good, nonmagnetic metals, 11 Å of each crystal in place of 15 changed the resistance by at most 0.3%.", "The largest moment between the leads is 1.1 μB in r²SCAN, 0.0 μB in PBEsol and 0.0 μB in LDA.", "r²SCAN found moments of up to 1.1 μB in the stack, 1.1 μB in the upper half of cut 1 and 2.1 μB in the lower half of cut 2, counting the slab's far faces.", "RPBE found moments of up to 0.4 μB in the stack, 0.5 μB in the upper half of cut 1 and 1.9 μB in the lower half of cut 2, counting the slab's far faces.", "PBEsol found moments of up to 1.6 μB in the lower half of cut 2, counting the slab's far faces."], "structure": {"about": "The relaxed slab. Its first 46 atoms and its next 54 are perfect crystal, which the lower and the upper lead continue.", "cell_A": [[11.5232, 0.0, 0.0], [-3.6786, 14.4293, 0.0], [0.0, 0.0, 41.0]], "atoms_A": [["Mo", 5.191, 1.255, 8.702], ["Mo", -0.513, 13.802, 8.702], ["Mo", -2.538, 11.92, 8.702], ["Mo", 6.96, 10.038, 8.702], ["Mo", 4.935, 8.156, 8.702], ["Mo", 2.91, 6.274, 8.702], ["Mo", 0.884, 4.392, 8.702], ["Mo", 10.382, 2.509, 8.702], ["Mo", 8.357, 0.627, 8.702], ["Mo", 2.653, 13.175, 8.702], ["Mo", 0.628, 11.293, 8.702], ["Mo", -1.397, 9.41, 8.702], ["Mo", 8.101, 7.528, 8.702], ["Mo", 6.076, 5.646, 8.702], ["Mo", 4.05, 3.764, 8.702], ["Mo", 2.025, 1.882, 8.702], ["Mo", 0.0, 0.0, 8.702], ["Mo", 5.819, 12.547, 8.702], ["Mo", 3.794, 10.665, 8.702], ["Mo", 1.769, 8.783, 8.702], ["Mo", -0.256, 6.901, 8.702], ["Mo", 9.242, 5.019, 8.702], ["Mo", 7.216, 3.137, 8.702], ["Mo", 3.608, 1.568, 6.5], ["Mo", -2.096, 14.116, 6.5], ["Mo", 7.402, 12.234, 6.5], ["Mo", 5.377, 10.351, 6.5], ["Mo", 3.352, 8.469, 6.5], ["Mo", 1.327, 6.587, 6.5], ["Mo", -0.699, 4.705, 6.5], ["Mo", 8.799, 2.823, 6.5], ["Mo", 6.774, 0.941, 6.5], ["Mo", 1.07, 13.488, 6.5], ["Mo", -0.955, 11.606, 6.5], ["Mo", 8.543, 9.724, 6.5], ["Mo", 6.518, 7.842, 6.5], ["Mo", 4.493, 5.96, 6.5], ["Mo", 2.467, 4.078, 6.5], ["Mo", 0.442, 2.196, 6.5], ["Mo", 9.94, 0.314, 6.5], ["Mo", 4.236, 12.861, 6.5], ["Mo", 2.211, 10.979, 6.5], ["Mo", 0.186, 9.097, 6.5], ["Mo", -1.839, 7.215, 6.5], ["Mo", 7.659, 5.333, 6.5], ["Mo", 5.633, 3.45, 6.5], ["Ru", 8.861, 9.784, 31.359], ["Ru", 6.454, 10.853, 31.359], ["Ru", 4.048, 11.922, 31.359], ["Ru", 1.642, 12.991, 31.359], ["Ru", -0.765, 14.06, 31.359], ["Ru", 0.507, 0.699, 31.359], ["Ru", 9.624, 1.768, 31.359], ["Ru", 7.218, 2.837, 31.359], ["Ru", 4.811, 3.906, 31.359], ["Ru", 2.405, 4.974, 31.359], ["Ru", -0.002, 6.043, 31.359], ["Ru", 9.115, 7.112, 31.359], ["Ru", 6.709, 8.181, 31.359], ["Ru", 4.302, 9.25, 31.359], ["Ru", 1.896, 10.319, 31.359], ["Ru", -0.51, 11.388, 31.359], ["Ru", -2.917, 12.456, 31.359], ["Ru", 6.2, 13.525, 31.359], ["Ru", 7.472, 0.165, 31.359], ["Ru", 5.066, 1.234, 31.359], ["Ru", 2.659, 2.302, 31.359], ["Ru", 0.253, 3.371, 31.359], ["Ru", 9.37, 4.44, 31.359], ["Ru", 6.963, 5.509, 31.359], ["Ru", 4.557, 6.578, 31.359], ["Ru", 2.15, 7.647, 31.359], ["Ru", -0.256, 8.715, 31.359], ["Ru", 7.337, 9.597, 33.506], ["Ru", 4.931, 10.665, 33.506], ["Ru", 2.524, 11.734, 33.506], ["Ru", 0.118, 12.803, 33.506], ["Ru", -2.288, 13.872, 33.506], ["Ru", 10.507, 0.512, 33.506], ["Ru", 8.1, 1.58, 33.506], ["Ru", 5.694, 2.649, 33.506], ["Ru", 3.288, 3.718, 33.506], ["Ru", 0.881, 4.787, 33.506], ["Ru", 9.998, 5.856, 33.506], ["Ru", 7.592, 6.925, 33.506], ["Ru", 5.185, 7.993, 33.506], ["Ru", 2.779, 9.062, 33.506], ["Ru", 0.372, 10.131, 33.506], ["Ru", -2.034, 11.2, 33.506], ["Ru", 7.083, 12.269, 33.506], ["Ru", 4.676, 13.338, 33.506], ["Ru", 2.27, 14.406, 33.506], ["Ru", 3.542, 1.046, 33.506], ["Ru", 1.136, 2.115, 33.506], ["Ru", 10.252, 3.184, 33.506], ["Ru", 7.846, 4.252, 33.506], ["Ru", 5.44, 5.321, 33.506], ["Ru", 3.033, 6.39, 33.506], ["Ru", 0.627, 7.459, 33.506], ["Ru", -1.78, 8.528, 33.506], ["Mo", 9.888, 0.51, 15.354], ["Mo", 4.221, 12.82, 15.277], ["Mo", 2.335, 10.909, 15.273], ["Mo", 0.248, 9.1, 15.291], ["Mo", -1.717, 7.351, 15.266], ["Mo", 7.774, 5.483, 15.319], ["Mo", 5.505, 3.48, 15.485], ["Mo", 3.458, 1.387, 15.21], ["Mo", -2.317, 14.16, 15.302], ["Mo", 7.315, 12.363, 15.27], ["Mo", 5.395, 10.308, 15.196], ["Mo", 3.488, 8.364, 15.218], ["Mo", 1.44, 6.51, 15.399], ["Mo", -0.685, 4.762, 15.301], ["Mo", 8.58, 3.071, 15.358], ["Mo", 6.792, 0.811, 15.371], ["Mo", 1.182, 13.319, 15.289], ["Mo", -1.038, 11.532, 15.224], ["Mo", 8.559, 9.858, 15.245], ["Mo", 6.583, 7.98, 15.286], ["Mo", 4.669, 6.017, 15.169], ["Mo", 2.441, 4.044, 15.321], ["Mo", 0.349, 2.243, 15.397], ["Mo", 8.297, 0.668, 13.166], ["Mo", 2.653, 13.133, 13.075], ["Mo", 0.635, 11.273, 13.118], ["Mo", -1.345, 9.399, 13.064], ["Mo", 8.123, 7.617, 13.12], ["Mo", 6.111, 5.638, 13.134], ["Mo", 4.06, 3.725, 13.116], ["Mo", 2.008, 1.862, 13.14], ["Mo", 11.454, 0.038, 13.109], ["Mo", 5.773, 12.607, 13.099], ["Mo", 3.835, 10.613, 13.093], ["Mo", 1.78, 8.759, 13.124], ["Mo", -0.193, 6.883, 13.098], ["Mo", 9.262, 5.09, 13.132], ["Mo", 7.19, 3.155, 13.185], ["Mo", 5.181, 1.223, 13.183], ["Mo", -0.566, 13.753, 13.099], ["Mo", -2.537, 11.941, 13.098], ["Mo", 6.959, 10.101, 13.076], ["Mo", 5.003, 8.135, 13.049], ["Mo", 2.912, 6.24, 13.117], ["Mo", 0.892, 4.375, 13.121], ["Mo", 10.344, 2.565, 13.143], ["Mo", 6.761, 0.952, 10.926], ["Mo", 1.066, 13.479, 10.911], ["Mo", -0.957, 11.607, 10.887], ["Mo", 8.563, 9.739, 10.889], ["Mo", 6.537, 7.838, 10.9], ["Mo", 4.495, 5.946, 10.899], ["Mo", 2.46, 4.06, 10.912], ["Mo", 0.42, 2.204, 10.904], ["Mo", 9.93, 0.334, 10.91], ["Mo", 4.223, 12.87, 10.911], ["Mo", 2.206, 10.961, 10.887], ["Mo", 0.2, 9.095, 10.902], ["Mo", -1.818, 7.214, 10.888], ["Mo", 7.676, 5.336, 10.925], ["Mo", 5.627, 3.447, 10.928], ["Mo", 3.602, 1.549, 10.921], ["Mo", -2.101, 14.129, 10.904], ["Mo", 7.402, 12.255, 10.885], ["Mo", 5.39, 10.359, 10.893], ["Mo", 3.358, 8.452, 10.894], ["Mo", 1.334, 6.572, 10.907], ["Mo", -0.694, 4.704, 10.905], ["Mo", 8.791, 2.833, 10.93], ["O", 7.382, 9.44, 16.854], ["O", 1.53, 9.877, 16.875], ["O", 4.986, 5.018, 16.903], ["O", -1.002, 4.862, 17.264], ["O", 2.547, 0.325, 16.865], ["O", 4.601, 14.359, 16.579], ["O", 8.712, 6.955, 16.913], ["O", 2.775, 7.347, 16.885], ["O", 7.003, 2.445, 16.615], ["O", 3.767, 2.896, 16.495], ["O", -0.04, 12.315, 16.792], ["O", 5.734, 11.843, 16.627], ["Mo", 4.704, 6.955, 17.692], ["Mo", -0.896, 6.83, 17.731], ["Mo", 2.212, 2.153, 17.707], ["Mo", 10.284, 2.919, 17.909], ["Mo", 7.567, 11.493, 17.711], ["Mo", 1.713, 11.787, 17.77], ["Mo", -2.252, 8.908, 17.649], ["Mo", 3.436, 9.152, 17.657], ["Mo", 6.839, 4.294, 17.616], ["Mo", 1.001, 4.405, 17.538], ["Mo", 0.586, 13.993, 17.728], ["Mo", 6.312, 13.692, 17.681], ["O", 5.178, 8.627, 18.531], ["O", -0.509, 8.533, 18.608], ["O", 2.618, 3.836, 18.602], ["O", 8.498, 3.675, 18.524], ["O", 7.998, 13.226, 18.589], ["O", 2.249, 13.426, 18.667], ["O", 6.566, 6.186, 18.499], ["O", 0.857, 6.209, 18.622], ["O", 4.184, 1.373, 18.591], ["O", 10.13, 1.07, 18.582], ["O", -2.237, 10.861, 18.549], ["O", 3.454, 11.014, 18.569], ["O", 3.7, 6.151, 19.205], ["O", 9.502, 6.074, 19.317], ["O", 1.261, 1.306, 19.172], ["O", 6.883, 1.288, 19.424], ["O", 6.31, 10.898, 19.163], ["O", 0.6, 10.937, 19.21], ["O", 8.085, 8.504, 19.164], ["O", 2.317, 8.605, 19.193], ["O", 5.572, 3.756, 19.119], ["O", -0.07, 3.793, 19.346], ["O", -0.723, 13.368, 19.12], ["O", 4.977, 13.362, 19.094], ["Mo", 6.372, 9.048, 20.107], ["Mo", 0.684, 9.105, 20.195], ["Mo", 3.892, 4.309, 20.121], ["Mo", 9.637, 4.234, 20.127], ["Mo", -2.396, 13.874, 20.133], ["Mo", 3.395, 13.992, 20.22], ["Mo", 7.641, 6.794, 20.01], ["Mo", 1.927, 6.887, 20.09], ["Mo", 5.192, 2.052, 20.037], ["Mo", 10.972, 1.977, 20.149], ["Mo", -1.141, 11.676, 20.041], ["Mo", 4.576, 11.645, 20.052], ["O", 5.922, 7.314, 20.934], ["O", 0.267, 7.379, 21.114], ["O", 3.441, 2.584, 20.888], ["O", 9.288, 2.493, 21.023], ["O", -2.884, 12.151, 20.952], ["O", 2.918, 12.222, 21.007], ["O", -1.103, 9.785, 20.924], ["O", 4.605, 9.848, 20.927], ["O", 7.756, 4.968, 20.885], ["O", 2.058, 5.043, 20.944], ["O", 5.224, 0.199, 20.911], ["O", 11.057, 0.081, 20.944], ["O", 7.516, 9.733, 21.527], ["O", 1.754, 9.827, 21.682], ["O", 4.969, 4.971, 21.563], ["O", -0.818, 4.98, 21.688], ["O", 2.372, 0.201, 21.622], ["O", 8.19, 0.159, 21.676], ["O", 8.847, 7.332, 21.615], ["O", 3.103, 7.379, 21.629], ["O", 6.33, 2.541, 21.676], ["O", 0.62, 2.496, 21.636], ["O", -0.012, 12.232, 21.584], ["O", 5.78, 12.141, 21.58], ["Mo", 4.837, 6.869, 22.551], ["Mo", -0.973, 6.901, 22.589], ["Mo", 2.374, 2.058, 22.616], ["Mo", 8.067, 2.061, 22.633], ["Mo", 7.518, 11.56, 22.456], ["Mo", 1.709, 11.799, 22.561], ["Mo", -2.246, 9.087, 22.39], ["Mo", 3.509, 9.051, 22.584], ["Mo", 6.756, 4.266, 22.464], ["Mo", 1.052, 4.246, 22.422], ["Mo", 0.441, 13.966, 22.484], ["Mo", 6.25, 13.798, 22.577], ["O", 5.445, 8.695, 23.048], ["O", -0.468, 8.825, 23.345], ["O", 2.974, 3.899, 23.0], ["O", 8.646, 3.937, 23.081], ["O", 8.098, 13.328, 23.274], ["O", 2.331, 13.69, 23.082], ["O", 6.662, 6.186, 23.211], ["O", 0.95, 6.14, 23.291], ["O", 4.281, 1.507, 23.061], ["O", 10.06, 1.278, 23.12], ["O", -2.134, 10.993, 23.012], ["O", 3.553, 11.059, 23.255], ["Ru", 7.361, 9.606, 24.9], ["Ru", 4.933, 10.75, 24.995], ["Ru", 2.536, 11.66, 24.99], ["Ru", 0.157, 12.746, 24.948], ["Ru", -2.276, 13.905, 24.948], ["Ru", 10.474, 0.617, 24.995], ["Ru", 8.059, 1.531, 24.979], ["Ru", 5.684, 2.623, 24.916], ["Ru", 3.272, 3.751, 24.959], ["Ru", 0.827, 4.83, 24.898], ["Ru", 10.002, 5.85, 24.991], ["Ru", 7.6, 6.954, 24.934], ["Ru", 5.183, 8.08, 24.938], ["Ru", 2.731, 9.03, 24.955], ["Ru", 0.415, 10.171, 24.863], ["Ru", -2.037, 11.182, 24.994], ["Ru", 7.075, 12.331, 24.805], ["Ru", 4.706, 13.386, 24.993], ["Ru", 2.29, 14.325, 24.994], ["Ru", 3.515, 1.002, 24.816], ["Ru", 1.11, 2.16, 24.946], ["Ru", 10.264, 3.229, 25.043], ["Ru", 7.845, 4.18, 24.934], ["Ru", 5.498, 5.341, 24.69], ["Ru", 3.073, 6.416, 24.989], ["Ru", 0.674, 7.41, 25.059], ["Ru", -1.804, 8.487, 24.857], ["Ru", 8.851, 9.774, 27.014], ["Ru", 6.469, 10.87, 27.02], ["Ru", 4.086, 11.932, 27.106], ["Ru", 1.623, 12.994, 27.077], ["Ru", -0.77, 14.047, 27.045], ["Ru", 0.527, 0.702, 27.032], ["Ru", 9.624, 1.787, 27.116], ["Ru", 7.179, 2.829, 27.031], ["Ru", 4.815, 3.907, 26.999], ["Ru", 2.413, 4.972, 27.055], ["Ru", -0.024, 6.049, 27.12], ["Ru", 9.103, 7.108, 27.039], ["Ru", 6.717, 8.183, 27.026], ["Ru", 4.303, 9.268, 27.069], ["Ru", 1.872, 10.314, 27.071], ["Ru", -0.505, 11.366, 27.039], ["Ru", -2.913, 12.478, 27.05], ["Ru", 6.179, 13.537, 27.087], ["Ru", 7.452, 0.148, 27.119], ["Ru", 5.054, 1.24, 27.064], ["Ru", 2.645, 2.303, 27.035], ["Ru", 0.244, 3.38, 27.091], ["Ru", 9.373, 4.436, 27.13], ["Ru", 6.957, 5.524, 27.03], ["Ru", 4.551, 6.559, 27.059], ["Ru", 2.168, 7.646, 27.093], ["Ru", -0.242, 8.722, 27.092], ["Ru", 7.338, 9.592, 29.2], ["Ru", 4.94, 10.665, 29.227], ["Ru", 2.527, 11.733, 29.209], ["Ru", 0.114, 12.789, 29.216], ["Ru", -2.284, 13.873, 29.217], ["Ru", 10.519, 0.515, 29.226], ["Ru", 8.093, 1.583, 29.218], ["Ru", 5.685, 2.653, 29.216], ["Ru", 3.296, 3.719, 29.218], ["Ru", 0.889, 4.785, 29.208], ["Ru", 9.988, 5.857, 29.242], ["Ru", 7.591, 6.931, 29.223], ["Ru", 5.193, 7.996, 29.21], ["Ru", 2.781, 9.06, 29.221], ["Ru", 0.366, 10.133, 29.22], ["Ru", -2.035, 11.2, 29.221], ["Ru", 7.086, 12.268, 29.194], ["Ru", 4.676, 13.345, 29.247], ["Ru", 2.262, 14.41, 29.231], ["Ru", 3.534, 1.043, 29.188], ["Ru", 1.138, 2.115, 29.218], ["Ru", 10.25, 3.187, 29.243], ["Ru", 7.836, 4.256, 29.212], ["Ru", 5.443, 5.312, 29.181], ["Ru", 3.041, 6.388, 29.224], ["Ru", 0.631, 7.464, 29.232], ["Ru", -1.783, 8.528, 29.194]]}, "run_times": ["r²SCAN relaxation of a bulk crystal, in our DFT code, 3 runs (1 to 12 atoms): 4 to 80 s each on 8 vCPUs (AMD EPYC).", "r²SCAN relaxation of the bulk crystals on their common plane lattice, in our DFT code (12 atoms): 138 s on 16 vCPUs (Intel Xeon).", "search for the stack's forms with the learned potentials PET-MAD-XS and PET-MAD, 4 runs (358 atoms): 2,640 to 4,367 s each on 32 vCPUs (AMD EPYC, Intel Xeon).", "r²SCAN relaxation of the stack, in our DFT code, 8 runs (356 to 358 atoms): 131 to 277 s each on one H100.", "r²SCAN single point of a strained bulk crystal, in our DFT code, 2 runs (1 to 2 atoms): 53 to 68 s each on 16 vCPUs (Intel Xeon, Intel Xeon 6975P-C).", "r²SCAN single point, in our DFT code, 10 runs (115 to 358 atoms): 102 to 1,594 s each on one H100.", "r²SCAN relaxation of one of the parted halves, in our DFT code, 2 runs (115 to 135 atoms): 160 to 436 s each on 32 vCPUs (AMD EPYC, AMD EPYC 9755).", "PBEsol relaxation of a bulk crystal, in our DFT code (1 atoms): 7 s on 8 vCPUs (AMD EPYC).", "PBEsol relaxation of a bulk crystal, in our DFT code (2 atoms): 8 s on 16 vCPUs (AMD EPYC).", "PBEsol single point, in our DFT code, 5 runs (115 to 358 atoms): 47 to 174 s each on one H100.", "RPBE relaxation of a bulk crystal, in our DFT code (1 atoms): 6 s on 8 vCPUs (AMD EPYC).", "RPBE relaxation of a bulk crystal, in our DFT code (2 atoms): 6 s on 16 vCPUs (AMD EPYC).", "RPBE single point, in our DFT code, 5 runs (115 to 358 atoms): 48 to 292 s each on one H100.", "r²SCAN relaxation of one of the parted halves, in our DFT code, 4 runs (223 to 243 atoms): 67 to 198 s each on one H100.", "transmission in our DFT code, with no result as it ran out of memory, 14 runs: 51 to 545 s each on one H100.", "r²SCAN transmission in our DFT code, in which at least one calculation stopped for want of memory, 6 runs: 3 to 5 s each on 32 vCPUs (AMD EPYC, AMD EPYC 9755, Intel Xeon).", "r²SCAN transmission in our DFT code, 3 runs (635 atoms): 1,353 to 3,287 s each on one H100.", "PBEsol transmission in our DFT code, in which at least one calculation stopped for want of memory, 3 runs: 3 to 5 s each on 32 vCPUs (AMD EPYC, Intel Xeon).", "PBEsol transmission in our DFT code (635 atoms): 2,721 s on one H100.", "LDA transmission in our DFT code, in which at least one calculation stopped for want of memory, 5 runs: 3 to 4 s each on 32 vCPUs (AMD EPYC, AMD EPYC 9755).", "LDA transmission in our DFT code (535 atoms): 2,960 s on one H100."]}